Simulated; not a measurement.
{"what": "The passage of one Nb atom through monolayer 1T-PtS₂ with no defect.", "series": ["Metals through monolayer 1T-PtS₂ with no defect (the metal changes)", "Nb through openings in monolayer 1T-PtS₂ (the opening changes)", "Nb through sheets with no defect (the sheet changes)"], "method": "Plane-wave PAW DFT in our DFT code, with a smooth cutoff about 570 eV, Gaussian smearing of 0.01 eV, a dipole correction and a search for lower electronic states at each minimum and top. Structures, and every value that names no other method, are from r²SCAN+rVV10 on Γ alone, at its own lattice constant. The values of HSE06+rVV10, rev-vdW-DF2, RPBE are single points at those structures, and not their own minima or saddles. HSE06's rVV10 has our DFT code's own fitted damping. RPBE has no dispersion. Each value under energies includes the change that r²SCAN+rVV10 gave on a Γ-centred 3×3 k-mesh. The periodic cell is neutral, with one guest, and the sheet free-standing, with no substrate, metal film or field. Energies are static, with no zero-point or thermal terms, and with collinear spin and no spin–orbit coupling.", "search": "The learned potential PET-MAD-S 1.6 proposed the structures: it dropped the atom on up to ten spots of each face (or of one, where they're alike) and put it at 16 random places in the sheet, all within 2.4 Å of the cell's middle, and relaxed 3 ways through, of which 1 had its minima relaxed in DFT. The minima and tops given here were then relaxed in r²SCAN+rVV10, with every atom free and the cell fixed, the tops by a climbing elastic band. The atom was also dropped on any of the usual sites that those lacked in r²SCAN+rVV10 itself. The path is the lowest over all those hops, which may be joined through copies by symmetry. Hops that looked far lower than the highest weren't climbed. No search was made for a path on which one of the sheet's atoms goes on in the guest's place, so a lower route may exist. Bands were split at their relaxed dips, which then count as stops. The landings and the path were chosen on the coarser k-mesh. In choosing the deepest minimum, one more within 0.15 eV of the lowest was also compared on the finer one.", "lab_check": "The barriers are unchecked, as we found no measured one for a metal's passage through a known opening. Against related measurements, mostly on supported sheets or bulk crystals, r²SCAN+rVV10 missed two of our marks. Taking a top under the free atom's energy plus 0.3 eV as passable, it gave 4 of 5 reported outcomes (3 of them inferred with DFT's help), but not the only one that was blocked, Au at bilayer silica. For K on graphene it gave a binding 46% (0.46 eV) stronger, and a height just over 7% lower, than those on graphite, against marks of 25% and 7%. It met our marks on 6 bond lengths in graphene's holes (1.2% off on average; 4 are EXAFS fits of N-doped carbon powders) and on adatoms' sites and magnetism (5 of 6 right, but not Co's site).", "known_errors": "The search can miss a lower path or minimum. A second one, with other random starts and twice the effort, moved 5 of 58 random cases' barriers by over 0.1 eV: one down by 0.4 eV (53%), and four up by 8 to 14%. Another learned potential led DFT to a barrier over 0.1 eV lower in 2 of 27 (by 4 to 5%), and to such a deeper minimum in 1 of 28 (by 7% of its binding). Cells about twice as large moved 10 barriers by 0.05 eV on average (1.5% of their mean, but 45% of the smallest), and their binding energies by up to 7%, though the cases that depend most on the k-mesh weren't among them. In 4 cases VASP, on the same structures, differed by up to 0.02 eV in the barrier (at most 8%) and up to 0.13 eV in the binding energy (29% of that one).", "definitions": "A minimum counts if the guest has pulled none of the sheet's atoms from its place, or else only where no other was found. A landing is the lowest such one that an atom dropped from that side relaxed into, which can lie within the sheet, or at which the proposed paths stopped at over 1.8 Å from the middle on that side, if the way from there has the same top. A barrier is the path's top over that landing, so it leaves out the energy to get away again afterwards. The binding energy is the free atom's and the empty sheet's, less that of the deepest minimum that counts, which needn't lie on the path. A height is over the sheet's middle plane, as that lies about the atom. The solid metal is bcc Nb. Where the atom slides on from such a landing, over humps of under 0.1 eV, to a minimum that still lies over 0.2 Å on its side, that is the landing instead.", "empty_sheet": {"cell": "Pt16S32", "unstrained_lattice_constant_A": 3.524, "faces_are_alike": true, "widest_straight_channel_radius_to_the_nuclei_A": 1.16, "cell_moment_muB": {"r²SCAN+rVV10": 0.0, "HSE06+rVV10": 0.0, "rev-vdW-DF2": 0.0, "RPBE": 0.0}, "highest_filled_and_lowest_empty_level_from_the_upper_vacuum_eV": {"r²SCAN+rVV10": [-6.82, -4.58], "HSE06+rVV10": [-7.11, -4.36]}}, "free_atom_moment_muB": {"r²SCAN+rVV10": 5.0, "HSE06+rVV10": 5.0, "rev-vdW-DF2": 5.0, "RPBE": 5.0}, "outcome": "From above the atom can stop at a height of 0.7 Å, but a way that never rises more than 0.1 eV above that leads on to a minimum that is 0.34 eV lower, in r²SCAN+rVV10 on the coarser k-mesh. So that minimum is taken as the landing. In its deepest minimum the guest has taken the site of one Pt, which it has pushed 1.9 Å away. That minimum still counts, as that atom keeps at least half of its bonds.", "energies": {"barrier_from_above_eV": {"r²SCAN+rVV10": 2.27, "HSE06+rVV10": 2.24, "rev-vdW-DF2": 2.18, "RPBE": 2.22}, "binding_energy_eV": {"r²SCAN+rVV10": 6.42, "HSE06+rVV10": 6.32, "rev-vdW-DF2": 6.91, "RPBE": 5.96}, "top_over_the_free_atom_eV": {"r²SCAN+rVV10": -4.05, "HSE06+rVV10": -3.89, "rev-vdW-DF2": -4.73, "RPBE": -3.75}, "top_over_the_deepest_minimum_eV": {"r²SCAN+rVV10": 2.37, "HSE06+rVV10": 2.44, "rev-vdW-DF2": 2.18, "RPBE": 2.21}, "deepest_minimum_over_the_solid_metal_eV": {"r²SCAN+rVV10": 0.34}, "top_over_the_solid_metal_eV": {"r²SCAN+rVV10": 2.71}}, "agreement": {"barrier_from_above": "The 4 functionals span 0.09 eV (4% of r²SCAN+rVV10's value), and agree on the sign.", "binding_energy": "The 4 functionals span 0.95 eV (15% of r²SCAN+rVV10's value), and agree on the sign.", "top_over_the_free_atom": "The 4 functionals span 0.98 eV (24% of r²SCAN+rVV10's value), and agree on the sign."}, "rates": {"about": "log₁₀ of the passages a second of an atom at the upper landing, by Arrhenius's law with an assumed, and not calculated, attempt frequency of 10¹³ per second. It leaves out getting away on the far side, and the atom's leaving by easier ways.", "at_100_C": {"r²SCAN+rVV10": -17.7, "HSE06+rVV10": -17.3, "rev-vdW-DF2": -16.4, "RPBE": -17.0, "spread_in_decades": 1.2}, "at_400_C": {"r²SCAN+rVV10": -4.0, "HSE06+rVV10": -3.8, "rev-vdW-DF2": -3.3, "RPBE": -3.6, "spread_in_decades": 0.7}}, "landing_from_above": {"height_A": 0.39, "nearest_neighbours_A": {"S": [2.31, 2.31, 2.38, 2.55], "Pt": [2.53, 3.11, 3.11]}, "guest_hirshfeld_moment_muB": 0.19, "guest_bader_charge_e": 1.9, "sheet_bonds_opened": ["Pt–S from 2.39 to 4.26 Å", "Pt–S from 2.39 to 2.89 Å", "Pt–S from 2.39 to 3.24 Å", "Pt–S from 2.39 to 4.26 Å"], "largest_move_of_a_sheet_atom_A": 1.93, "cell_moment_muB": {"r²SCAN+rVV10": 1.0, "HSE06+rVV10": 1.0, "rev-vdW-DF2": 1.0, "RPBE": 1.0}, "about_the_moments": "On the finer k-mesh r²SCAN+rVV10 gives the cell 0.78 μB, so these moments, and the splitting of any levels, come partly from the coarser one.", "highest_filled_and_lowest_empty_level_from_the_upper_vacuum_eV": {"r²SCAN+rVV10": [-5.31, -4.96], "HSE06+rVV10": [-5.46, -4.76]}}, "deepest_minimum": {"height_A": 0.47, "nearest_neighbours_A": {"S": [2.34, 2.36, 2.44, 2.49], "Pt": [2.49]}, "guest_hirshfeld_moment_muB": 0.54, "guest_bader_charge_e": 1.85, "sheet_bonds_opened": ["Pt–S from 2.39 to 4.14 Å", "Pt–S from 2.39 to 3.31 Å", "Pt–S from 2.39 to 4.31 Å"], "largest_move_of_a_sheet_atom_A": 1.92, "cell_moment_muB": {"r²SCAN+rVV10": 1.0, "HSE06+rVV10": 1.0, "rev-vdW-DF2": 1.0, "RPBE": 1.0}, "highest_filled_and_lowest_empty_level_from_the_upper_vacuum_eV": {"r²SCAN+rVV10": [-5.32, -5.01], "HSE06+rVV10": [-5.69, -4.81]}}, "top_of_the_path": {"height_A": 0.43, "nearest_neighbours_A": {"S": [2.27, 2.39, 2.46, 2.54], "Pt": [2.55, 2.72, 2.88]}, "guest_hirshfeld_moment_muB": 0.02, "guest_bader_charge_e": 1.87, "sheet_bonds_opened": ["Pt–S from 2.39 to 3.52 Å", "Pt–S from 2.39 to 4.50 Å", "Pt–S from 2.39 to 3.45 Å", "Pt–S from 2.39 to 3.30 Å"], "sheet_bonds_made": ["Pt–Pt from 3.52 to 2.58 Å", "Pt–Pt from 3.52 to 2.81 Å"], "largest_move_of_a_sheet_atom_A": 1.31, "cell_moment_muB": {"r²SCAN+rVV10": 1.0, "HSE06+rVV10": 1.0, "rev-vdW-DF2": 1.0, "RPBE": 1.0}, "highest_filled_and_lowest_empty_level_from_the_upper_vacuum_eV": {"r²SCAN+rVV10": [-5.91, -5.49], "HSE06+rVV10": [-6.28, -5.33]}, "energy_of_bending_the_sheet_alone_eV": 7.57}, "path": {"about": "From above to below, in r²SCAN+rVV10, without the finer mesh. Energies count from the landing from above, and the images' include the smearing's entropy.", "steps": [{"minimum_eV": 0.0, "height_A": 0.39, "nearest_neighbours_A": {"S": [2.31, 2.31, 2.38, 2.55], "Pt": [2.53, 3.11, 3.11]}}, {"hop": "climbed", "top_eV": 2.3, "images_height_A": [0.39, 0.32, 0.49, 0.43, 0.18, 0.18, -0.16, -0.27, -0.39], "images_eV": [0.0, 0.62, 1.75, 2.3, 1.83, 1.37, 1.14, 0.69, 0.0], "images_cell_moment_muB": [1.0, 1.0, 1.0, 1.0, 1.0, 1.0, 1.0, 1.0, 1.0]}, {"minimum_eV": 0.0, "height_A": -0.39, "nearest_neighbours_A": {"S": [2.31, 2.31, 2.38, 2.56], "Pt": [2.53, 3.1, 3.11]}}], "higher_paths_tops_eV": [2.39]}, "structures": {"about": "Cartesian positions in Å, from r²SCAN+rVV10, of the guest and of 24 of the sheet's atoms about its way.", "cell": [[14.094, 0.0, 0.0], [-7.047, 12.206, 0.0], [0.0, 0.0, 16.0]], "empty": ["Pt -0.88 1.53 0.00", "S 0.88 0.51 1.25", "S -0.88 -0.51 -1.25", "S -0.88 3.56 1.25", "S -2.64 2.54 -1.25", "Pt 2.64 -4.58 0.00", "Pt 0.88 -1.53 0.00", "S 2.64 -2.54 1.25", "S 0.88 -3.56 -1.25", "Pt 2.64 1.53 0.00", "S 4.40 0.51 1.25", "S 2.64 -0.51 -1.25", "Pt 0.88 4.58 0.00", "S 2.64 3.56 1.25", "S 0.88 2.54 -1.25", "Pt 4.40 -1.53 0.00", "S 4.40 2.54 -1.25", "Pt -4.40 1.53 0.00", "S -2.64 0.51 1.25", "S -4.40 -0.51 -1.25", "Pt -0.88 -4.58 0.00", "Pt -2.64 -1.53 0.00", "S -0.88 -2.54 1.25", "S -2.64 -3.56 -1.25"], "landing_from_above": ["Nb 0.44 -1.27 0.43", "Pt -0.89 1.52 0.12", "S 0.92 0.70 1.55", "S -0.99 -0.45 -1.30", "S -0.89 3.58 1.34", "S -2.60 2.52 -1.14", "Pt 2.59 -4.58 -0.04", "Pt 1.48 -1.87 -1.80", "S 2.55 -2.49 1.19", "S 0.81 -4.00 -1.57", "Pt 2.65 1.56 0.00", "S 4.40 0.53 1.23", "S 2.99 -0.22 -1.57", "Pt 0.86 4.59 0.07", "S 2.63 3.57 1.32", "S 0.84 2.56 -1.18", "Pt 4.38 -1.48 -0.04", "S 4.44 2.61 -1.24", "Pt -4.40 1.52 0.07", "S -2.65 0.51 1.39", "S -4.37 -0.53 -1.14", "Pt -0.91 -4.60 0.00", "Pt -2.64 -1.52 0.12", "S -1.02 -2.67 1.55", "S -2.67 -3.54 -1.18"], "deepest_minimum": ["Nb 0.57 -1.48 0.50", "Pt -0.90 1.57 0.09", "S 0.90 0.67 1.43", "S -0.94 -0.46 -1.20", "S -0.90 3.61 1.33", "S -2.65 2.55 -1.18", "Pt 2.62 -4.59 -0.04", "Pt 1.45 -1.86 -1.80", "S 2.64 -2.53 1.22", "S 0.81 -4.01 -1.54", "Pt 2.64 1.56 0.00", "S 4.40 0.51 1.23", "S 3.00 -0.24 -1.56", "Pt 0.86 4.60 0.07", "S 2.62 3.56 1.31", "S 0.85 2.57 -1.20", "Pt 4.41 -1.49 -0.04", "S 4.39 2.58 -1.22", "Pt -4.41 1.53 0.06", "S -2.67 0.55 1.36", "S -4.37 -0.52 -1.15", "Pt -0.91 -4.60 0.04", "Pt -2.66 -1.51 0.14", "S -1.09 -2.73 1.58", "S -2.67 -3.53 -1.15"], "top_of_the_path": ["Nb 0.47 -0.28 0.52", "Pt -0.99 1.67 -0.23", "S 1.35 0.86 2.27", "S -1.02 -0.30 -1.54", "S -0.91 3.53 1.21", "S -2.91 2.74 -1.49", "Pt 2.77 -4.66 0.18", "Pt 1.16 -2.73 -0.43", "S 2.68 -2.65 1.44", "S 0.50 -3.96 -2.11", "Pt 2.66 1.59 0.33", "S 4.49 0.50 1.45", "S 2.42 -0.55 -0.97", "Pt 0.91 4.62 0.08", "S 2.68 3.70 1.39", "S 0.98 2.56 -1.11", "Pt 4.37 -1.54 0.18", "S 4.28 2.49 -1.13", "Pt -4.47 1.56 -0.12", "S -2.68 0.63 1.09", "S -4.45 -0.51 -1.31", "Pt -0.88 -4.67 -0.31", "Pt -2.62 -1.43 -0.12", "S -0.74 -2.23 1.18", "S -2.68 -3.50 -1.36"]}, "run_times": ["relaxation with r²SCAN+rVV10 in our DFT code (3 atoms): 8 s on 8 vCPUs (AMD EPYC).", "starting structures, relaxed by the learned potential PET-MAD-S 1.6 (48 atoms): 29 s on 4 vCPUs (AMD EPYC).", "r²SCAN+rVV10 relaxations in our DFT code, with searches for lower electronic states, 13 runs (48 to 49 atoms): 41 to 853 s each on 16 vCPUs (AMD EPYC, AMD EPYC 9755, Intel Xeon, Intel Xeon 6975P-C).", "a search for resting places and paths, by the learned potential PET-MAD-S 1.6 (49 atoms): 454 s on 8 vCPUs (Intel Xeon).", "r²SCAN+rVV10 climbing elastic band in our DFT code, with a search for lower electronic states at its top, 7 runs (49 atoms): 216 to 5,189 s each on 16 vCPUs (AMD EPYC, Intel Xeon).", "single points in our DFT code, with searches for lower electronic states, by r²SCAN+rVV10, rev-vdW-DF2, RPBE, 6 runs (1 to 49 atoms): 139 to 1,618 s each on 16 vCPUs (AMD EPYC, Intel Xeon, Intel Xeon 6975P-C, Intel Xeon Platinum 8375C).", "HSE06+rVV10 single point in our DFT code, started from r²SCAN+rVV10's, with searches for lower electronic states, 5 runs (48 to 49 atoms): 24 to 35 s each on one H100.", "single points in our DFT code, with searches for lower electronic states, by r²SCAN+rVV10 (48 atoms): 214 s on 16 vCPUs (AMD EPYC).", "HSE06+rVV10 single point in our DFT code, started from r²SCAN+rVV10's, with searches for lower electronic states (1 atoms): 48 s on one H200.", "r²SCAN+rVV10 relaxation of the solid metal in our DFT code (1 atoms): 19 s on 8 vCPUs (Intel Xeon)."]}